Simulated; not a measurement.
{"formula": "Mo2Co", "space_group": "I4/mcm", "property": "plasma frequency and Fermi velocity", "method": {"name": "r²SCAN", "program": "The DFT code and BoltzTraP2 26.3.1", "known_error": "In our tests on 28 metals, its plasma frequencies missed the measured ones by 13% in the median and were mostly too high, most of all in the magnets Fe and FeSn, at 1.7 and 2.6 times the measured."}, "notes": ["BoltzTraP2 interpolated the bands from 5520 irreducible k-points. The sums over the Fermi surface are at 300 K, without spin–orbit coupling. The plasma frequency is Drude's, unscreened. All electrons are taken to have one mean free path λ, which isn't calculated. Correlations that make electrons heavier are left out.", "These are the figures of the magnetic order that is given, and can change much with that order.", "The remaining notes are on the crystal's structure and ground state.", "r²SCAN puts the magnetic metals Cr, Fe and Co too low in energy beside many of their compounds, so one that has been made can seem unstable, most of all where that element is among its competing phases."], "caution": "The crystal's structure or ground state is in some doubt; see the notes after the results.", "structure": {"cell": {"a": 5.901, "c": 4.789}, "sites": [["Mo", "8h", 0.1567, 0.6567, 0], ["Co", "4a", 0, 0, 0.25]], "relaxed_in": "r²SCAN", "starting_structure": "a calculated one from the Alexandria database"}, "values": {"plasma_frequency_eV": 3.5, "rms_fermi_velocity_1e5_m_per_s": 2.69, "resistivity_times_mean_free_path_1e-16_ohm_m2": 11.8, "lowest_plasma_frequency_eV": 3.33, "highest_plasma_frequency_eV": 3.83, "resistivity_times_mean_free_path_along_best_axis_1e-16_ohm_m2": 10.3, "resistivity_times_mean_free_path_along_worst_axis_1e-16_ohm_m2": 12.7}, "ground_state": {"method": "r²SCAN", "program": "dft", "energy_above_hull_meV_per_atom": 126, "magnetic_order": "antiferromagnetic"}, "notes_on_the_results": {"notes": ["The plasma frequency is 3.33 eV in the ab plane and 3.83 along c, with a root mean square of 3.50. On their own k-mesh, these sums have 0.90 states per eV and atom at the Fermi level.", "The resistivity times λ is 12.7 × 10⁻¹⁶ Ω m² in the ab plane and 10.3 along c, with a harmonic mean of 11.8.", "The remaining notes are on the crystal's structure and ground state.", "DFT often gives a metal weak moments that the real one lacks, so this one's may not be real."]}, "run_times": {"this_property": ["r²SCAN single point with band energies, 28 runs (12 atoms, 648 k-points, spin-polarised): from 22 s (bands at 390 k-points) to 59 s (bands at 320 k-points) on 16 vCPUs, summing to 18 min.", "BoltzTraP2, band interpolation and Boltzmann transport, 5 runs (12 atoms): from 6 s (24 bands, 58 irreducible k-points) to 41 s (24 bands, 2,016 irreducible k-points) on 4 vCPUs (AMD EPYC), summing to 71 s.", "BoltzTraP2, band interpolation and Boltzmann transport (12 atoms, 24 bands, 5,520 irreducible k-points): 3.0 min on 32 vCPUs (AMD EPYC).", "Together these used 6.5 vCPU-hours."]}}